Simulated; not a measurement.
{"formula": "AgSn2(PO4)3", "space_group": "R-3c", "property": "spin–orbit splittings at the band edges", "method": {"name": "r²SCAN with spin–orbit coupling", "program": "dft", "known_error": "In our tests on 11 semiconductors with no atom heavier than tellurium, r²SCAN's split-off energies were typically 5% under the measured ones (in Carrier and Wei, arXiv:cond-mat/0403409), while its gaps are usually too narrow, and its spin splittings have had only one test against measurement (Sakano et al., arXiv:1205.3005)."}, "notes": ["The bands, and so the gap, were made self-consistent with spin–orbit coupling, with no atom moved.", "The crystal has an inversion, which with time reversal keeps every level twofold, so no band's spins are split.", "The remaining notes are on the crystal's structure and ground state.", "r²SCAN puts Cu's and Ag's filled d levels too high, so such a compound's gap is typically 0.8 to 1.5 eV too narrow, and can close."], "structure": {"cell": {"a": 8.658, "c": 22.618}, "sites": [["Ag", "6b", 0, 0, 0], ["Sn", "12c", 0, 0, 0.147], ["P", "18e", 0.2915, 0, 0.25], ["O", "36f", 0.0232, 0.1899, 0.9114], ["O", "36f", 0.0275, 0.2089, 0.1942]], "relaxed_in": "r²SCAN", "starting_structure": "a calculated one from the Materials Cloud three-dimensional crystals database, as copied in the data set Massive Atomic Diversity"}, "values": {"r²SCAN_gap_without_the_coupling_eV": 3.06, "r²SCAN_gap_with_the_coupling_eV": 2.97, "valence_top_at": "Γ", "conduction_bottom_at": "Γ", "valence_spin_splitting_meV": 0, "valence_spin_splitting_coefficient_α_eV_Å": 0, "conduction_spin_splitting_meV": 0, "conduction_spin_splitting_coefficient_α_eV_Å": 0}, "ground_state": {"method": "r²SCAN", "program": "dft", "energy_above_hull_meV_per_atom": 0, "magnetic_order": "none"}, "notes_on_the_results": {"notes": ["Without the coupling, neither edge is a threefold level that lies clear of the other bands, so no split-off energy is given."]}, "run_times": {"this_property": ["r²SCAN+SOC single point with band energies (36 atoms, 25 k-points, with a search for the band edges over many further k-points): 26 s on 16 vCPUs (AMD EPYC)."]}}